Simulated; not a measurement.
{"formula": "PbSO3", "space_group": "Pnma", "property": "electric field gradients and quadrupole couplings", "method": {"name": "r²SCAN", "program": "dft", "known_error": "In our tests on 74 crystals, 83 quadrupole couplings of various elements lay typically 10% from the measured ones, and within 25% four times in five, though small ones can be far off."}, "notes": ["The gradients are for atoms at rest. Vzz is the tensor's principal value of largest size. A coupling is the size of eQVzz/h, for the isotope's tabulated quadrupole moment Q (Stone, IAEA, INDC(NDS)-0833, 2021). A site's number counts its element's sites in the structure's order.", "Spin–orbit coupling is left out, which can move the gradients at and beside Pb. In our tests it moved some heavy elements' by next to nothing, and Bi's in Bi₂Se₃ by over half.", "We haven't compared a gradient at Pb with measurement, so the known error doesn't cover it.", "The remaining notes are on the crystal's structure and ground state.", "The gap in r²SCAN is typically 20 to 30% too narrow, by our tests.", "With spin–orbit coupling a gap in r²SCAN is usually too narrow, so it needn't be nearer the real one than the gap without."], "values": {"sites": {"Pb": {"Vzz_1e21_V_per_m2": -7.83, "asymmetry": 0.47}, "S": {"Vzz_1e21_V_per_m2": -19.8, "asymmetry": 0.05, "isotope": "33S", "quadrupole_coupling_size_MHz": 33.2, "highest_NQR_line_MHz": 16.6}, "O1": {"Vzz_1e21_V_per_m2": 12.0, "asymmetry": 0.02, "Vzz_axis": "towards a neighbouring S", "isotope": "17O", "quadrupole_coupling_size_MHz": 7.42, "highest_NQR_line_MHz": 2.23}, "O2": {"Vzz_1e21_V_per_m2": 11.8, "asymmetry": 0.12, "Vzz_axis": "towards a neighbouring S", "isotope": "17O", "quadrupole_coupling_size_MHz": 7.31, "highest_NQR_line_MHz": 2.19}}}, "structure": {"cell": {"a": 7.925, "b": 5.499, "c": 6.81}, "sites": [["Pb", "4c", 0.1863, 0.25, 0.1377], ["S", "4c", 0.0342, 0.25, 0.6484], ["O", "4c", 0.1889, 0.25, 0.5155], ["O", "8d", 0.0611, 0.0296, 0.7845]], "relaxed_in": "r²SCAN", "starting_structure": "a calculated one from the Materials Project"}, "ground_state": {"method": "r²SCAN", "program": "dft", "energy_above_hull_meV_per_atom": 98, "magnetic_order": "none"}, "notes_on_the_results": {"notes": ["By Löwdin's projections, O1's p orbital along the axis of Vzz holds 1.42 electrons, and the two across it 1.77 each on average; O2's p orbital along the axis of Vzz holds 1.43 electrons, and the two across it 1.77 each on average. These counts move charge from anions to cations, so they compare only between sites with like neighbours, and to about 0.03 electron. In our tests such counts followed large changes of a gradient, but not always those of about 10%."]}, "run_times": {"this_property": ["r²SCAN single point with electric field gradients (20 atoms, 120 k-points): 21 s on 4 vCPUs (Intel Xeon).", "r²SCAN single point (20 atoms, 120 k-points): 24 s on 4 vCPUs (AMD EPYC).", "Together these used 3.0 vCPU-minutes."]}}